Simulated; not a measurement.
{"step": "AlH(N(CH3)2)* → AlH* + N(CH3)2*", "face": "CoAl(110)", "about": "Part of a network of reactions for the thermal atomic layer deposition of CoAl on itself. The slab was cut from the crystal at rev-vdW-DF2's lattice (a = 2.839 Å), and is 6.2 Å thick, with its lowest 50% of atoms held and Al and Co outermost. It's the face that NiAl and RhAl have lowest in rev-vdW-DF2, and its surface energy is 5% above that of CoAl's own lowest, (210), at the middle of the film's range of chemical potentials. In rev-vdW-DF2's tests of this slab with Cl, CO and an adatom, a finer k-mesh than the energies' moved an energy of adsorption by up to 0.02 eV (0.8%), a wider cell (where the site was the same) by 0.006 eV (0.3%), and more held layers by 0.04 eV (1.9%), where the percentages are of those energies' mean size. The clean slab has no moment in rev-vdW-DF2, but r²SCAN+rVV10 has a magnetic state that is 41 meV an atom lower, which isn't used.", "method": "Plane-wave PAW DFT in our DFT code. rev-vdW-DF2 made the structures and vibrations, from starts that learned potentials proposed, and r²SCAN+rVV10, optB88-vdW and RPBE are single points on those structures. optB88-vdW is close kin to rev-vdW-DF2, so their agreement shows little, and RPBE has no dispersion, so it binds large fragments too weakly. A star marks what is adsorbed. Each fragment is alone in its cell on a clean face, where a film that grows is crowded and rough. Energies are electronic, with no zero-point energy unless they say so. The slab is Al32Co32, with its lowest 32 atoms held, in a cell of 0.91 nm² by 25 Å, with a dipole correction. Its k-mesh is 2×2 shifted for structures and 3×3 shifted for energies, which are extrapolated from a Gaussian smearing of 0.2 eV. Each energy had a search for lower electronic states. rev-vdW-DF2's also tested for a magnet, and the other methods have spin only where it found one. Wavenumbers are with the slab held still, so by the reduced mass the stretch of a bond to one of its atoms is too low, by up to about half where that atom is much the lighter. Reactants and products are each at their lowest found, and apart, from runs that aren't among those timed here. Atoms count as bonded within 1.22 times the sum of their covalent radii plus 0.1 Å, and hollows of different stacking aren't told apart.", "search": "The learned potential PET-MAD began 18 scans and 40 guesses with the bonds half made, and refined the lowest, which it also tried at 24 other places. Another learned potential climbed from 32 copies of the lowest tops. DFT tried 2 of the lowest paths, and a lower one may exist. Moves between sites and conformers are taken to be faster than the step. One calculator jumped between all these structures, which is the likely cause of any warning on its trajectory's energy.", "known_errors": ["Against 15 barriers of small molecules on Ru, Rh, Ir and NiAl, derived from measurements (three are those of functionals that match molecular beams, one of them RPBE), the mean absolute error was 0.41 eV (46% of the mean size) in rev-vdW-DF2, 0.50 (55%) in r²SCAN+rVV10, 0.35 (39%) in optB88-vdW and 0.16 (18%) in RPBE. On average rev-vdW-DF2 put the 7 from the gas 0.56 eV (77%) too low, the 5 splittings on the surface 0.29 eV (31%) too low and the 3 recombinations 0.28 eV (22%) too high. In rev-vdW-DF2, 29 differences between them of over 0.2 eV (0.87 on average) were 58% off, and 86% had the right sign. So rev-vdW-DF2 missed our pass mark (0.2 eV and 25%, with differences under 50% off and 85% right in sign). RPBE met it. Trends between faces are barely tested. No measured case had a halogen, a precursor or a large ligand, or was on Mo or a silicide.", "In all 26 whole reactions that were checked against tabulated enthalpies (of metal halides, carbonyls and RuO₄), all four methods put the way from the gaseous precursor to the film too far uphill, by a mean 1.6 to 1.9 eV a molecule (47% to 57% of the mean size). Their spread doesn't show this error, and how it's shared among the steps is unknown.", "A random 162 steps were searched again on PET-MAD alone, about three times as hard and from another seed. In rev-vdW-DF2 its top was over 0.1 eV lower (about 14% of a typical barrier) in 24, and that much higher in 11. Only 10 of the lower ones were converged saddles that lead to the products, and those were at most 0.5 eV lower.", "As a test of the program alone, VASP made r²SCAN+rVV10 single points on the same structures for 1099 steps of smaller fragments without spin. Its barriers differed from our DFT code's by a mean 0.004 eV (0.6% of their mean size), and by at most 0.03."], "outcome": "The top is a saddle that was converged on DFT's forces, with a negative curvature along its mode. DFT relaxations from its two sides gave the structures before and after it. Those could stop at 0.05 eV/Å, so either may be a shelf and no true minimum.", "top_above_the_reactants_eV": {"rev-vdW-DF2": 1.24, "r²SCAN+rVV10": 1.33, "optB88-vdW": 1.21, "RPBE": 1.71, "range": "0.50 eV, 36% of their mean size (0.12 eV without RPBE)"}, "reaction_energy_eV": {"rev-vdW-DF2": 0.76, "r²SCAN+rVV10": 0.79, "optB88-vdW": 0.76, "RPBE": 1.28, "range": "0.52 eV, 58% of their mean size (0.03 eV without RPBE)", "signs": "agree"}, "rates": {"about": "By transition-state theory, at kT/h over the highest in free energy of the top and the two sides, with no tunnelling, diffusion or count of equivalent paths. Where two fragments meet, a constant is per site, and is to be multiplied by both coverages. The adsorbate's atoms vibrate harmonically on a rigid slab, with imaginary modes and those under 50 cm⁻¹ raised to that, which understates the entropy of what is loosely bound.", "°C": [200, 300, 400], "forward": {"rev-vdW-DF2_zero_point_change_to_the_top_eV": -0.02, "rev-vdW-DF2_prefactor_over_the_top_at_300_°C_per_s": "1.5e+11", "log10_rate_constant_per_s": {"rev-vdW-DF2": [-1.8, 0.5, 2.1], "r²SCAN+rVV10": [-2.8, -0.3, 1.4], "optB88-vdW": [-1.5, 0.7, 2.3], "RPBE": [-6.8, -3.7, -1.5], "range": [5.3, 4.4, 3.8], "range_without_RPBE": [1.3, 1.0, 0.9]}}, "backward": {"rev-vdW-DF2_zero_point_change_to_the_top_eV": 0.01, "rev-vdW-DF2_prefactor_over_the_top_at_300_°C_per_s": "3.4e+12", "log10_rate_constant_per_s": {"rev-vdW-DF2": [7.3, 8.3, 8.9], "r²SCAN+rVV10": [6.7, 7.7, 8.4], "optB88-vdW": [7.6, 8.5, 9.1], "RPBE": [7.8, 8.7, 9.2], "range": [1.1, 1.0, 0.8], "range_without_RPBE": [0.9, 0.8, 0.7]}}}, "in_rev-vdW-DF2": {"apart": {"AlH(N(CH3)2)*": "Al to 2 Al and 2 Co; H to 1 Co", "AlH*": "Al to 2 Al and 2 Co", "N(CH3)2*": "N to 1 Al and 1 Co; H to 1 Co"}, "along_the_path": {"before": {"eV_against_the_top_on_the_structures_mesh": -0.09, "parting_Al1–N6_Å": 2.04, "bonded": "Al to 2 Al and 1 Co; N to 1 Co"}, "top": {"eV_against_the_top_on_the_structures_mesh": 0.0, "parting_Al1–N6_Å": 2.17, "bonded": "Al to 1 Al and 2 Co; N to 1 Al and 1 Co"}, "after": {"eV_against_the_top_on_the_structures_mesh": -0.42, "parting_Al1–N6_Å": 3.31, "bonded": "Al to 2 Al and 2 Co; H to 1 Co; N to 1 Al and 1 Co"}}, "at_the_top": {"bonds_to_the_slab_Å": {"Al1–Co(s)": [2.3, 2.96], "Al1–Al(s)": [2.56], "N6–Co(s)": [2.22], "N6–Al(s)": [2.43]}, "own_bonds_Å": {"Al1–N6": 2.17, "C2–N6": 1.48, "N6–C7": 1.49, "Al1–H11": 1.59}, "bader_charge_e": 0.38, "bader_charges_e": {"Al1": 1.78, "C2": 0.28, "N6": -1.26, "C7": 0.27}, "work_function_eV": {"clean": 5.0, "with_it": 4.44}, "d_band_centre_of_the_bonded_atoms_when_clean_eV": -0.72, "largest_move_of_a_slab_atom_Å": 0.23, "wavenumbers_cm-1": "39i 89 121 164 191 232 251 276 297 332 375 419 458 578 849 985 1050 1079 1110 1165 1369 1385 1398 1413 1424 1438 1845 2787 2878 2889 2949 2952 2967", "structure_Å": "Al1 0.00 0.00 1.87; C2 2.85 -0.83 2.56; H3 3.58 -1.62 2.81; H4 3.37 -0.07 1.92; H5 2.54 -0.32 3.49; N6 1.67 -1.39 1.85; C7 1.13 -2.43 2.77; H8 1.84 -3.27 2.85; H9 0.18 -2.84 2.39; H10 0.96 -2.01 3.77; H11 -0.13 0.31 3.43; Al(s) 1.47 -0.16 -0.23; Co(s) 0.61 2.11 -0.13; Co(s) -1.03 -0.17 -0.19; Co(s) 2.27 -2.40 -0.03"}}, "run_times": ["a search for a fragment's poses with the learned potential PET-MAD (75 atoms): 748 s on 16 vCPUs (AMD EPYC).", "a search for a step's saddles with the learned potential PET-MAD (75 atoms): 1,349 s on 16 vCPUs (AMD EPYC).", "rev-vdW-DF2 search for a saddle and its ends in our DFT code, with the learned potential PET-MAD choosing the steps (75 atoms): 500 s on 16 vCPUs (AMD EPYC).", "rev-vdW-DF2 relaxation of a slab in our DFT code (64 atoms): 17 s on 16 vCPUs (AMD EPYC).", "rev-vdW-DF2 single point on a slab in our DFT code, with a search for lower electronic states, 3 runs (64 to 75 atoms): 11 to 611 s each on 16 vCPUs (AMD EPYC).", "r²SCAN+rVV10 single point on a slab in our DFT code, with a search for lower electronic states, 2 runs (64 to 75 atoms): 66 to 123 s each on 16 vCPUs (AMD EPYC).", "optB88-vdW single point on a slab in our DFT code, with a search for lower electronic states, 2 runs (64 to 75 atoms): 23 to 40 s each on 16 vCPUs (AMD EPYC).", "RPBE single point on a slab in our DFT code, with a search for lower electronic states, 2 runs (64 to 75 atoms): 18 to 48 s each on 16 vCPUs (AMD EPYC).", "searches for saddles and their ends with a learned potential, and not DFT (75 atoms): 25 s on one shared H100.", "rev-vdW-DF2 force constants of an adsorbate by finite differences in our DFT code, 2 runs (75 atoms): 477 to 557 s each on 16 vCPUs (AMD EPYC)."]}